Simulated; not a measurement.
{"material": "amorphous La₆₆Hf₂₉Al₅ oxide", "family": "amorphous high-κ oxides", "design": {"base": "La", "second": "Hf", "second_percent": 29, "third": "Al", "third_percent": 5, "fourth": null, "fourth_percent": 0, "nitrogen": 0}, "nominal_atomic_percent": {"Al": 1.89, "Hf": 10.96, "La": 24.95, "O": 62.19}, "method": "One cell of this glass, which learned potentials quenched from the melt and DFT then relaxed. One cell's values scatter about the glass's. Springs kept the hot anions from pairing. So fast a quench leaves more disorder than a real glass has, and the composition may really crystallise or unmix. VASP then calculated the cells in r²SCAN+rVV10 at one k-point, without spin. A cell counts as relaxed if no force is over 0.15 eV/Å. A learned potential proposes how the ions follow a strain or a field, and directions in which it slides are pinned. That can leave one cell's modulus a fifth too high. The moduli are Voigt's averages, an upper bound. Neighbours are counted within 1.32 times the cation's usual distance to its three nearest anions, and their means are over the cations. The mean bond length averages each kind of bond's median. The formation energy is from the elements' crystals and molecules, whose runs had their own cutoff and k-meshes, with no correction. The electrons' responses are plain r²SCAN's. The spectrum is of independent electrons on a finer mesh, with the empty bands raised by HSE06's shift. Tauc's line is fitted where α is 30,000 to 200,000 per cm, and no gap is given where it ends well below the cells' lowest transitions. The index is at 633 nm, from ε∞ in a finite field, with that spectrum's dispersion.", "check_against_measurements": {"summary": "Against measurements on dense films and bulk glasses of oxides and oxynitrides, this method's mean error, and its root-mean-square error in a change, were: density 1% low and 5% (45 cases); Young's modulus 18% low and 21% (29 cases); index 1% high and 3% (34 cases); dielectric constant κ 3% low and 37% (76 cases); Tauc gap 13% low and 23% (31 cases, and 1 with no value). Over amorphous materials of all sorts, they were 1% high and 2% for 50 bond lengths, and 1% high and 13% for 53 coordination numbers. No formation energy or thermal conductivity was compared.", "properties": {"density": {"bar": "met", "least_change_taken_as_resolved": "12%"}, "Young's modulus": {"bar": "missed, with an error in a change of 21% (23% among films), against a bar of 11% and 64% for predicting no change", "least_change_taken_as_resolved": "26%"}, "refractive index": {"bar": "missed, with an error in a change of 4.1% among films, against a bar of 3.5% and 19% for predicting no change", "least_change_taken_as_resolved": "7%"}, "dielectric constant κ": {"bar": "missed, with an error in a change of 37% (45% among films), against a bar of 15% and 90% for predicting no change", "least_change_taken_as_resolved": "57%"}, "Tauc gap": {"bar": "missed, with an error in a change of 23%, against a bar of 9% and 39% for predicting no change", "least_change_taken_as_resolved": "26%"}, "mean bond length": {"bar": "missed, with an error in a change of 2.7% among films, against a bar of 2% and 22% for predicting no change", "least_change_taken_as_resolved": "4%"}, "mean coordination number": {"bar": "missed, with an error in a change of 13% (15% among films), against a bar of 10% and 69% for predicting no change", "least_change_taken_as_resolved": "17%"}}}, "known_limit": "In the comparison with measurements, five of nine films with much La or Zr had a calculated κ of 1.6 to 1.8 times the measured one, though two of LaLuO₃ had a third too little. So a rise in κ that comes from adding either may not be real.", "atoms_in_the_cell": {"Al": 2, "Hf": 11, "La": 26, "O": 64}, "density_g_per_cm3": 7.152, "youngs_modulus_gpa": 105.891, "mean_coordination": 6.667, "mean_bond_length_angstrom": 2.363, "formation_energy_ev_per_atom": -3.727, "static_dielectric_constant": 26.784, "refractive_index": 2.082, "tauc_gap_ev": 5.252, "bulk_modulus_gpa": 102.486, "shear_modulus_gpa": 39.875, "electronic_dielectric_constant": 4.203, "hse06_gap_between_levels_at_gamma_ev": 5.208, "failures": [], "structure_from_the_learned_potential": {"cubic_cell_side_angstrom": 11.574, "positions_angstrom": {"Al": [[10.794, 10.499, 1.943], [6.553, 5.995, 0.772]], "Hf": [[0.449, 3.635, 10.68], [6.616, 5.622, 9.496], [2.649, 1.203, 4.81], [6.237, 8.902, 10.187], [0.532, 6.494, 9.327], [8.385, 0.263, 6.899], [0.469, 7.646, 3.099], [1.874, 3.601, 7.001], [6.938, 1.544, 9.438], [6.403, 8.557, 2.404], [8.807, 11.042, 10.69]], "La": [[1.192, 9.685, 6.123], [9.426, 4.119, 7.898], [11.411, 0.867, 8.578], [9.096, 9.562, 4.614], [9.783, 7.331, 0.256], [7.042, 7.004, 6.245], [5.101, 3.668, 2.476], [5.258, 0.193, 0.53], [3.528, 6.453, 4.512], [8.847, 3.561, 0.055], [2.816, 9.968, 2.729], [3.44, 6.446, 0.604], [5.012, 3.867, 6.859], [7.723, 3.059, 5.07], [8.595, 5.785, 3.253], [0.907, 4.327, 2.51], [5.781, 11.209, 4.662], [8.376, 0.934, 2.454], [9.609, 8.708, 8.393], [1.833, 1.314, 1.134], [1.387, 9.668, 10.688], [11.067, 6.344, 5.989], [3.622, 7.238, 8.172], [10.963, 1.534, 4.853], [3.768, 0.118, 8.343], [3.763, 3.405, 10.389]], "O": [[5.719, 7.03, 10.896], [11.208, 8.148, 10.128], [7.009, 7.511, 8.694], [10.33, 6.312, 8.269], [4.571, 9.328, 9.162], [3.182, 10.987, 0.274], [3.359, 2.622, 8.123], [2.178, 8.415, 4.324], [4.888, 9.285, 3.534], [5.284, 4.716, 0.182], [11.207, 8.467, 4.768], [1.136, 7.544, 7.56], [1.672, 10.729, 8.518], [5.346, 6.749, 2.08], [8.947, 5.174, 5.472], [3.791, 0.507, 3.277], [6.395, 1.838, 3.386], [7.134, 5.011, 7.588], [1.223, 1.575, 6.498], [7.765, 7.27, 1.422], [3.996, 2.168, 0.912], [11.184, 2.994, 0.842], [11.571, 4.071, 6.49], [5.906, 4.661, 4.767], [7.358, 4.548, 1.775], [9.47, 2.12, 6.697], [1.476, 1.869, 10.382], [10.31, 11.373, 3.382], [4.769, 7.433, 6.241], [1.29, 2.193, 3.445], [8.416, 9.064, 10.466], [10.689, 10.771, 9.963], [3.262, 3.021, 5.407], [10.733, 6.147, 2.306], [2.238, 7.296, 10.202], [3.172, 5.039, 2.624], [8.023, 5.67, 10.989], [10.265, 10.858, 6.794], [7.549, 7.801, 4.025], [3.812, 11.565, 6.062], [10.39, 2.896, 9.655], [8.218, 0.624, 4.926], [2.988, 5.277, 6.637], [7.363, 3.477, 9.658], [6.725, 11.003, 10.103], [1.389, 11.169, 4.46], [5.036, 1.423, 10.004], [7.816, 1.365, 11.468], [1.824, 7.953, 1.62], [11.067, 5.478, 10.847], [7.368, 10.183, 6.446], [9.486, 11.044, 0.933], [9.19, 7.945, 6.371], [1.048, 5.998, 4.161], [7.303, 10.395, 2.934], [4.724, 5.18, 8.923], [10.558, 8.784, 2.153], [5.83, 9.404, 0.599], [6.651, 1.514, 7.388], [9.396, 2.889, 3.521], [1.346, 4.553, 8.94], [8.75, 0.609, 8.928], [2.023, 4.379, 0.236], [0.773, 10.788, 1.256]]}}, "structure_relaxed_by_dft": {"cubic_cell_side_angstrom": 11.56, "positions_angstrom": {"Al": [[10.793, 10.526, 1.954], [6.599, 5.981, 0.768]], "Hf": [[0.444, 3.592, 10.648], [6.523, 5.595, 9.522], [2.659, 1.224, 4.76], [6.216, 8.899, 10.178], [0.529, 6.464, 9.395], [8.357, 0.188, 6.903], [0.464, 7.653, 3.093], [1.818, 3.582, 6.985], [6.92, 1.512, 9.418], [6.414, 8.529, 2.412], [8.791, 11.008, 10.713]], "La": [[1.115, 9.822, 6.118], [9.38, 4.143, 7.863], [11.317, 0.869, 8.568], [9.124, 9.533, 4.601], [9.759, 7.298, 0.307], [7.185, 7.045, 6.327], [5.14, 3.664, 2.446], [5.253, 0.185, 0.556], [3.631, 6.667, 4.234], [8.836, 3.56, 0.009], [2.806, 9.982, 2.721], [3.5, 6.438, 0.511], [4.827, 4.322, 6.679], [7.598, 2.978, 5.184], [8.559, 5.671, 3.346], [0.967, 4.371, 2.462], [5.771, 11.161, 4.67], [8.36, 0.97, 2.482], [9.73, 8.708, 8.432], [1.824, 1.324, 1.107], [1.431, 9.694, 10.64], [11.263, 6.331, 6.041], [3.547, 7.376, 8.1], [10.936, 1.631, 4.873], [3.668, 0.293, 8.277], [3.785, 3.41, 10.324]], "O": [[5.73, 7.05, 10.948], [11.232, 8.111, 10.232], [6.948, 7.496, 8.721], [10.35, 6.261, 8.309], [4.549, 9.32, 9.125], [3.173, 10.969, 0.264], [3.403, 2.726, 8.073], [2.162, 8.493, 4.386], [4.851, 9.103, 3.593], [5.374, 4.708, 0.055], [11.202, 8.426, 4.755], [1.031, 7.671, 7.641], [1.648, 10.717, 8.484], [5.356, 6.683, 2.097], [8.947, 5.2, 5.586], [3.828, 0.489, 3.26], [6.364, 1.796, 3.42], [7.036, 4.986, 7.593], [1.262, 1.506, 6.505], [7.76, 7.24, 1.468], [3.981, 2.172, 0.907], [11.208, 2.95, 0.84], [11.493, 3.955, 6.387], [6.026, 4.606, 4.583], [7.379, 4.517, 1.731], [9.448, 2.041, 6.756], [1.482, 1.845, 10.296], [10.304, 11.398, 3.396], [4.846, 6.877, 6.239], [1.31, 2.235, 3.427], [8.405, 9.033, 10.471], [10.692, 10.739, 9.989], [3.241, 3.05, 5.388], [10.701, 6.151, 2.35], [2.275, 7.285, 10.16], [3.221, 5.021, 2.571], [8.01, 5.678, 10.958], [10.287, 10.813, 6.79], [7.57, 7.787, 4.049], [3.774, 11.512, 6.019], [10.349, 2.88, 9.642], [8.207, 0.566, 4.935], [2.657, 5.36, 6.578], [7.318, 3.455, 9.631], [6.71, 10.97, 10.142], [1.385, 11.212, 4.376], [5.019, 1.397, 9.972], [7.805, 1.36, 11.451], [1.958, 7.87, 1.705], [11.058, 5.442, 10.89], [7.379, 10.066, 6.403], [9.486, 11.07, 0.96], [9.326, 7.956, 6.418], [1.117, 6.028, 4.1], [7.234, 10.386, 2.901], [4.587, 5.348, 8.938], [10.568, 8.806, 2.144], [5.766, 9.375, 0.632], [6.646, 1.368, 7.377], [9.293, 2.923, 3.614], [1.247, 4.513, 8.89], [8.728, 0.517, 8.925], [2.045, 4.378, 0.159], [0.795, 10.771, 1.269]]}}, "run_times": ["melt and quench on the learned potential PET-MAD-S 1.6 (with VASP's single points, to correct its pressure), 6 runs (98 to 103 atoms): 11,442 to 23,332 s each on 4 vCPUs (AMD EPYC).", "r²SCAN+rVV10 relaxation in VASP, 6 runs (98 to 103 atoms): 944 to 6,730 s each on 16 vCPUs (AMD EPYC, Intel Xeon).", "r²SCAN response to a field in VASP, 4 runs (98 to 103 atoms): 3,233 to 5,608 s each on 16 vCPUs (AMD EPYC).", "r²SCAN+rVV10 force constants in VASP, 4 runs (98 to 103 atoms): 1,267 to 2,092 s each on 16 vCPUs (AMD EPYC).", "r²SCAN+rVV10 elastic constants in VASP, 6 runs (98 to 103 atoms): 1,986 to 5,369 s each on 16 vCPUs (AMD EPYC, Intel Xeon).", "HSE06 levels in VASP, 4 runs (98 to 103 atoms): 440 to 731 s each on 16 vCPUs (AMD EPYC, Intel Xeon).", "r²SCAN optical spectrum in VASP, 4 runs (98 to 103 atoms): 1,007 to 1,163 s each on 16 vCPUs (AMD EPYC, Intel Xeon)."]}